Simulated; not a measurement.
{"formula": "HoSe", "space_group": "Fm-3m", "property": "Raman spectrum", "method": {"name": "harmonic modes at Γ, from force constants by perturbation theory in r²SCAN", "program": "Our DFT code, with our own scripts for the modes and their symmetries", "known_error": "In our tests on 8 metals, half of 23 measured Raman lines were met within 2.1%, but three were 13 to 15% off."}, "notes": ["The k-points can move a metal's low modes far: in our tests a denser mesh raised one by half in one metal, and made a large imaginary one real in another.", "Our tests of these vibrations against measurement had no crystal with a partly filled 4f shell in the core.", "The remaining notes are on the crystal's structure and ground state.", "A real form can lie above another if it is made at high pressure or temperature. DFT can also misrank two forms, as r²SCAN puts rutile above anatase, and hcp Co above bcc.", "Ho is calculated as trivalent, with its 4f electrons held in the core, so their moment and levels are left out. Its PAW file is pslibrary's, regenerated with an added f projector that was set by agreement with VASP."], "caution": "The crystal's structure or ground state is in some doubt; see the notes after the results.", "values": {"lines_allowed_by_symmetry": 0, "strongest_line_cm-1": null, "strongest_line_percent_of_area": null, "strongest_line_efficiency_1e-9_per_cm_per_sr": 0, "total_efficiency_1e-9_per_cm_per_sr": 0, "lines": [], "optical_modes_by_where_symmetry_allows_them": {"infrared": "T1u"}}, "structure": {"cell": {"a": 5.701}, "sites": [["Ho", "4a", 0, 0, 0], ["Se", "4b", 0.5, 0.5, 0.5]], "relaxed_in": "r²SCAN", "starting_structure": "a measured one from the Crystallography Open Database"}, "ground_state": {"method": "r²SCAN", "program": "our DFT code", "energy_above_hull_meV_per_atom": 7, "magnetic_order_without_4f_moments": "none"}, "notes_on_the_results": {"notes": ["There is no first-order Raman line. Weaker scattering by pairs of phonons isn't calculated.", "A separate calculation of its harmonic spectrum, by frozen waves, found no imaginary mode at its own wavevectors.", "The remaining notes are on the crystal's structure and ground state.", "The crystal lies 7 meV per atom above another structure of this formula, one from OQMD in space group P6_3/mmc."]}, "run_times": {"this_property": ["Our DFT code, r²SCAN DFPT Γ-point phonons with their ground state (2 atoms, 16×16×16 k-mesh): 30 s on 16 vCPUs (Intel Xeon)."]}}